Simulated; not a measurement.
{"formula": "MoSb", "space_group": "P4/nmm", "property": "plasma frequency and Fermi velocity", "method": {"name": "r²SCAN+rVV10", "program": "The DFT code and BoltzTraP2 26.3.1", "known_error": "In our tests on 28 metals, its plasma frequencies missed the measured ones by 13% in the median and were mostly too high, most of all in the magnets Fe and FeSn, at 1.7 and 2.6 times the measured."}, "notes": ["BoltzTraP2 interpolated the bands from 1440 irreducible k-points. The sums over the Fermi surface are at 300 K, without spin–orbit coupling. The plasma frequency is Drude's, unscreened. All electrons are taken to have one mean free path λ, which isn't calculated. Correlations that make electrons heavier are left out."], "structure": {"origin_choice": 2, "cell": {"a": 3.228, "c": 8.054}, "sites": [["Mo", "2c", 0.25, 0.25, 0.0844], ["Sb", "2c", 0.25, 0.25, 0.6927]], "relaxed_in": "r²SCAN+rVV10", "starting_structure": "a calculated one from the Alexandria database"}, "values": {"plasma_frequency_eV": 4.46, "rms_fermi_velocity_1e5_m_per_s": 5.76, "resistivity_times_mean_free_path_1e-16_ohm_m2": 15.1, "lowest_plasma_frequency_eV": 1.41, "highest_plasma_frequency_eV": 5.37, "resistivity_times_mean_free_path_along_best_axis_1e-16_ohm_m2": 10.5, "resistivity_times_mean_free_path_along_worst_axis_1e-16_ohm_m2": 110}, "ground_state": {"method": "r²SCAN+rVV10", "program": "dft", "energy_above_hull_meV_per_atom": 115, "magnetic_order": "none"}, "notes_on_the_results": {"notes": ["The plasma frequency is 5.37 eV in the ab plane and 1.41 along c, with a root mean square of 4.46. On their own k-mesh, these sums have 0.48 states per eV and atom at the Fermi level.", "The resistivity times λ is 10.5 × 10⁻¹⁶ Ω m² in the ab plane and 110 along c, with a harmonic mean of 15.1."]}, "run_times": {"this_property": ["r²SCAN+rVV10 single point with band energies, 5 runs (4 atoms, 576 k-points): from 8 s (bands at 92 k-points) to 17 s (bands at 320 k-points) on 4 vCPUs (AMD EPYC), summing to 67 s.", "r²SCAN+rVV10 single point with band energies, 2 runs (4 atoms, 576 k-points): 6 s (bands at 544 k-points) and 10 s (bands at 1,440 k-points) on 16 vCPUs (AMD EPYC).", "BoltzTraP2, band interpolation and Boltzmann transport, 4 runs (4 atoms, 3 bands): from 4 s (92 irreducible k-points) to 14 s (1,440 irreducible k-points) on 4 vCPUs (Intel Xeon), summing to 28 s.", "Together these used 11 vCPU-minutes."]}}